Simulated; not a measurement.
{"material": "amorphous In₂O₃", "defect": "N in place of O", "method": "These results are calculated by density functional theory, in the hybrid HSE06 unless a key names another functional. The film is modelled by 6 periodic cells, with no surface, which were chosen from 8 for a low energy and a wide gap. First the learned potential PET-MAD-S 1.6 quenched them from the melt at about 60 K/ps, with springs to keep hot anions from pairing. r²SCAN then aged each by keeping whichever of over 100 local disturbances lowered it, and r²SCAN+rVV10 relaxed it to zero stress. Plain r²SCAN then relaxed its atoms once more. Each site is a random O atom of a cell. The film only relaxes about the defect, and isn't melted or annealed with it, so an impurity that was there during growth may be bonded otherwise. Our plane-wave PAW DFT code relaxed each charge at fixed volume and spin, first in r²SCAN (500 eV) from distorted starts and from the neighbouring charges' structures, and then in HSE06 (450 eV) from the best of those, at the k-point (¼, ¼, ¼), with Γ too for the band edges. Spin–orbit coupling and zero-point motion are left out. Charged cells have Kumagai and Oba's correction, and vertical levels that of Gake et al., both in our own code, with the film's dielectric constants from perturbation theory in r²SCAN, at Γ in one to three of its cells.", "known_error": "In our tests, mostly on vacancies, H and main-group guests in oxides and nitrides, a site's thermodynamic level in HSE06 moved by 0.05 eV in VASP at the same structures (root mean square), by 0.2 in a cell four times as large, and by 0.2 with 60% more starts, which moved a mean of six sites by 0.1. Most hardly moved, and a few by 1 eV or more. Those starts moved HSE06's vertical levels by 0.4 eV, and formation energies in both HSE06 and r²SCAN by 0.2, apart from two sites in Si₃N₄. Where we compared them, HSE06's gaps of such cells lay from about 1.5 eV under measured ones (SiO₂ and AlN) to about 1 over (Nb₂O₅), so whether a level near an edge is in a real film's gap isn't settled.", "check_against_measurements": "In HSE06, eleven vertical levels in amorphous oxides were 0.9 eV from measured absorption, photoemission and detrapping energies (root mean square), which misses our bar of 0.6, though an absorption also has the attraction that these leave out. The error in a change was 1.2 eV, against 2.1 for predicting none. HSE06's thermodynamic levels in two silicate glasses failed against redox potentials in melts: under 80% of pairs were in order, and changes were worse than predicting none. A melt compensates each charge and these cells don't, and the errors follow the defect's charge, by about 1 eV for each unit.", "definitions": "A level is the Fermi level at which two relaxed charges are equal in energy, whatever barrier lies between them. A vertical level keeps the atoms of its first charge, and has no attraction between electron and hole. Each method's edges are its own highest filled and lowest empty levels of the same cell with nothing added. They can be tail states, and they and the film's own traps can lie on the miscoordinated atoms that a fast quench leaves. U is the level at which a charge gains an electron less that at which it loses one. It is given only at sites where every carrier is on or beside the defect, so its mean needn't be the difference of the mean levels. A carrier counts as spread if under about half of it lies in a sphere of 15 atoms' volume. So small a cell can't hold a shallow, hydrogen-like state. A state with no unpaired electron is spin-restricted. Each method has its own state of each charge, which is the lowest that it found, except that one with a spread carrier has to be 0.7 eV lower to count, and one with a carrier trapped elsewhere 0.5 eV. Charges that weren't tried can be lower, as the film itself can trap further carriers. A bond is any contact within 0.45 Å of the covalent radii's sum that no third atom bridges at over 80°. Formation energies have the Fermi level at the method's own valence edge, and exchange atoms with N₂ molecules and O₂ molecules. They leave out what the glass itself gained, where undoing the defect shows a gain. An atom's spin or share is that in its Voronoi cell.", "charges_tried": ["+1", "0", "−1"], "site": "3 of 6", "place_angstrom": [0.63, 6.06, 5.23], "bonds_of_the_O_that_was_there_in_r2scan": "In at 2.19, In at 2.20, In at 2.29, In at 2.33 Å", "the_host_cells_atoms_by_number_of_bonds_in_r2scan": {"In": {"5": 12, "6": 27, "7": 3}, "O": {"3": 9, "4": 54}}, "structure_before_relaxing_made_from_the_r2scan_host": {"lattice_angstrom": [[11.157, -0.24, 0.018], [-0.244, 11.034, -0.193], [0.017, -0.194, 11.084]], "positions_angstrom": {"In1": [0.47, 8.95, 3.51], "In2": [3.55, 8.64, 10.26], "In3": [1.09, 5.48, 7.4], "In4": [9.21, 4.5, 9.95], "In5": [7.95, 6.46, 6.85], "In6": [1.01, 10.67, 9.83], "In7": [0.74, 6.39, 1.38], "In8": [0.86, 4.03, 4.41], "In9": [8.56, 1.21, 9.35], "In10": [11.67, 1.39, 7.48], "In11": [6.11, 6.5, 10.21], "In12": [6.25, 3.25, 8.93], "In13": [3.61, 3.58, 2.26], "In14": [5.99, 6.28, 3.59], "In15": [4.14, 3.35, 5.49], "In16": [9.55, 10.64, 0.84], "In17": [5.46, 0.88, 3.47], "In18": [9.49, 3.65, 6.98], "In19": [9.84, 6.18, 4.03], "In20": [6.58, 3.97, 1.04], "In21": [2.51, 0.36, 5.22], "In22": [7.52, 0.49, 6.23], "In23": [6.46, 9.7, 0.56], "In24": [8.75, 7.3, 1.02], "In25": [5.17, 8.95, 5.55], "In26": [7.95, 8.87, 3.91], "In27": [1.12, 2.9, 10.88], "In28": [4.37, 0.89, 0.36], "In29": [7.74, 9.24, 8.67], "In30": [1.61, 0.7, 2.09], "In31": [5.0, 0.0, 8.32], "In32": [10.63, 7.41, 9.22], "In33": [3.22, 5.49, 10.63], "In34": [4.6, 6.03, 7.37], "In35": [2.7, 6.57, 4.72], "In36": [7.37, 3.56, 4.64], "In37": [2.17, 9.01, 7.15], "In38": [3.51, 8.71, 2.14], "In39": [9.76, 3.06, 2.04], "In40": [10.11, 0.87, 4.12], "In41": [3.2, 2.87, 8.47], "In42": [10.21, 9.56, 6.38], "O43": [4.48, 7.74, 3.77], "O44": [10.48, 7.41, 2.28], "O45": [2.34, 7.29, 11.41], "O46": [11.59, 2.15, 3.17], "O47": [0.45, 10.48, 7.79], "O48": [2.77, 2.06, 6.6], "O49": [2.87, 4.49, 3.97], "O50": [7.67, 5.64, 0.16], "O51": [9.03, -0.25, 7.83], "O52": [3.76, 10.48, 6.22], "O53": [8.0, 10.67, 10.46], "O54": [8.98, 1.17, 2.35], "O55": [1.64, 1.67, 9.26], "O56": [5.71, 4.85, 5.12], "O57": [0.26, 1.12, 0.41], "O58": [8.79, 10.46, 4.99], "O59": [6.82, 1.4, 8.03], "O60": [1.27, 7.44, 8.21], "O61": [9.19, 7.98, 7.71], "O62": [7.86, 4.43, 8.14], "O63": [9.8, 8.12, 4.79], "O64": [3.57, 1.82, 3.9], "O65": [5.04, 8.04, 0.63], "O66": [2.92, 9.96, 8.8], "O67": [5.2, 10.19, 10.09], "O68": [8.83, 2.22, 5.49], "O69": [5.4, 2.26, 1.7], "O70": [1.91, 7.46, 2.98], "O71": [3.68, 7.68, 6.34], "O72": [5.12, 5.07, 2.12], "O73": [2.73, 2.16, 1.0], "O74": [2.94, 5.16, 6.44], "O75": [2.05, 4.72, 1.01], "O76": [7.92, 3.87, 2.69], "O77": [4.59, 1.72, 9.54], "O78": [6.85, 7.59, 5.31], "O79": [4.83, 3.87, 7.57], "O80": [2.47, 10.46, 0.33], "O81": [7.9, 6.83, 2.96], "O82": [4.1, 6.83, 9.28], "O83": [-0.35, 10.62, 2.59], "O84": [10.3, 5.34, 8.24], "O85": [6.23, 9.78, 7.26], "O86": [6.24, 10.34, 4.36], "O87": [10.07, 2.36, 8.57], "O88": [10.81, 4.73, 2.88], "O89": [7.68, 2.82, 10.48], "O90": [2.0, 4.4, 9.26], "O91": [10.4, 3.61, 0.18], "O92": [8.73, 5.08, 5.48], "O93": [10.6, 9.11, 10.46], "O94": [0.36, 3.59, 6.43], "O95": [6.38, 6.82, 8.09], "O96": [7.57, 8.02, 10.38], "O97": [6.04, 2.02, 5.14], "O98": [8.12, 9.28, 1.8], "O99": [5.14, -0.52, 1.96], "O100": [1.11, 9.32, 5.44], "O101": [5.18, 4.52, 10.42], "O102": [0.42, 0.77, 5.58], "O103": [10.32, 6.18, 10.9], "O104": [2.32, 10.29, 3.16], "N105": [0.63, 6.06, 5.23]}}, "gap_in_hse06_ev": 2.2, "gap_in_r2scan_ev": 1.2, "levels": [{"charges": "+1/0", "above_valence_edge_in_hse06_ev": 2.06, "below_conduction_edge_in_hse06_ev": 0.14, "above_valence_edge_in_r2scan_ev": 1.15}, {"charges": "0/−1", "above_valence_edge_in_hse06_ev": 1.91, "below_conduction_edge_in_hse06_ev": 0.29, "above_valence_edge_in_r2scan_ev": 1.29}, {"charges": "+1/−1", "above_valence_edge_in_hse06_ev": 1.99, "below_conduction_edge_in_hse06_ev": 0.21, "above_valence_edge_in_r2scan_ev": 1.22}], "vertical_levels": [{"from_charge": "0", "to_charge": "+1", "above_valence_edge_in_hse06_ev": 0.23, "below_conduction_edge_in_hse06_ev": 1.97}, {"from_charge": "0", "to_charge": "−1", "above_valence_edge_in_hse06_ev": 3.12, "below_conduction_edge_in_hse06_ev": -0.92, "notes_on_hse06": ["Here it lies within the conduction band."]}, {"from_charge": "−1", "to_charge": "0", "above_valence_edge_in_hse06_ev": 0.83, "below_conduction_edge_in_hse06_ev": 1.37}], "u_by_charge_in_hse06_ev": {"0": -0.15}, "gained_by_the_glass_itself_in_hse06_ev": 0.27, "gained_by_the_glass_itself_in_r2scan_ev": 0.18, "states_in_hse06": [{"charge": "+1", "unpaired_electrons": 0, "carriers": "on or beside the defect", "lowest_of_the_charges_tried_at_fermi_levels": "below 1.99 eV", "formation_energy_in_hse06_ev": 2.85, "formation_energy_in_r2scan_ev": 3.67, "correction_included_in_hse06_ev": 0.14, "bonds_of_the_added_N": "O at 1.54, In at 2.21, In at 2.22, In at 2.41 Å", "new_bonds_between_anions": ["O100–N105 at 1.54 Å"], "other_minima": [{"uncorrected_energy_over_this_in_hse06_ev": 0.44, "unpaired_electrons": 2}], "unpaired_electrons_tried_in_either_method": [0, 2], "starts": {"HSE06": 2, "r²SCAN": 18}, "largest_force_ev_per_angstrom": 0.02, "relaxed_positions_of_atoms_that_moved_over_0.15_angstrom": {"In3": [1.16, 5.66, 7.53], "In8": [0.89, 3.82, 4.39], "In10": [11.71, 1.35, 7.34], "In14": [5.79, 6.13, 3.62], "In15": [4.09, 3.57, 5.52], "In17": [5.63, 0.91, 3.37], "In19": [9.89, 6.21, 4.36], "In21": [2.76, 0.63, 5.12], "In22": [7.58, 0.32, 6.22], "In24": [8.64, 7.28, 1.21], "In25": [5.04, 8.85, 5.55], "In29": [7.49, 9.03, 8.74], "In32": [10.65, 7.39, 9.46], "In34": [4.66, 6.25, 7.37], "In36": [7.58, 3.35, 4.54], "In37": [2.0, 9.1, 7.14], "In42": [9.89, 9.23, 6.61], "O44": [10.3, 7.43, 2.68], "O47": [0.36, 10.42, 7.61], "O48": [2.83, 2.23, 6.56], "O51": [8.82, -0.48, 7.85], "O52": [3.61, 10.49, 6.2], "O56": [5.74, 4.31, 4.59], "O58": [9.0, 10.32, 4.96], "O60": [1.29, 7.57, 8.44], "O61": [9.14, 7.83, 8.06], "O63": [8.83, 7.73, 5.43], "O64": [3.8, 1.98, 3.89], "O68": [9.11, 2.16, 5.47], "O71": [3.44, 7.81, 6.39], "O72": [5.01, 5.1, 1.94], "O78": [6.01, 6.85, 5.74], "O79": [4.9, 4.02, 7.53], "O81": [7.57, 6.95, 3.02], "O84": [10.43, 5.24, 8.48], "O85": [6.08, 9.71, 7.23], "O86": [6.28, 10.05, 4.4], "O87": [10.06, 2.14, 8.38], "O88": [10.84, 4.73, 3.12], "O92": [8.69, 4.94, 5.54], "O94": [0.43, 3.83, 6.38], "O95": [6.47, 7.01, 8.33], "O96": [7.53, 8.01, 10.6], "O97": [6.45, 1.67, 5.04], "O100": [0.53, 8.4, 5.56], "O102": [0.71, 0.79, 5.42], "O103": [10.29, 6.27, 11.19], "N105": [0.56, 6.87, 5.53]}}, {"charge": "0", "unpaired_electrons": 1, "carriers": "on or beside the defect", "formation_energy_in_hse06_ev": 4.91, "formation_energy_in_r2scan_ev": 4.82, "bonds_of_the_added_N": "In at 2.17, In at 2.19, In at 2.24, In at 2.51 Å", "atoms_with_most_spin": [{"atom": "N105", "spin": 0.81}], "other_minima": [{"uncorrected_energy_over_this_in_hse06_ev": 0.07, "unpaired_electrons": 1}], "unpaired_electrons_tried_in_either_method": [1], "starts": {"HSE06": 2, "r²SCAN": 22}, "largest_force_ev_per_angstrom": 0.011, "relaxed_positions_of_atoms_that_moved_over_0.15_angstrom": {"In3": [1.17, 5.57, 7.58], "In7": [0.67, 6.39, 1.54], "In14": [5.76, 6.13, 3.61], "In15": [4.1, 3.54, 5.53], "In17": [5.6, 0.87, 3.37], "In19": [9.88, 6.21, 4.36], "In21": [2.72, 0.61, 5.11], "In22": [7.56, 0.31, 6.21], "In24": [8.64, 7.28, 1.21], "In25": [5.0, 8.84, 5.54], "In29": [7.49, 9.03, 8.71], "In32": [10.63, 7.4, 9.44], "In33": [3.28, 5.51, 10.79], "In34": [4.65, 6.25, 7.38], "In36": [7.56, 3.34, 4.53], "In37": [1.93, 9.11, 7.09], "In42": [9.93, 9.27, 6.56], "O43": [4.31, 7.67, 3.77], "O44": [10.27, 7.45, 2.69], "O48": [2.92, 2.17, 6.6], "O51": [8.81, -0.49, 7.82], "O52": [3.61, 10.47, 6.16], "O56": [5.71, 4.29, 4.55], "O58": [8.94, 10.34, 4.93], "O60": [1.24, 7.55, 8.39], "O61": [9.15, 7.84, 8.02], "O63": [8.83, 7.72, 5.4], "O64": [3.78, 1.94, 3.88], "O68": [9.08, 2.17, 5.48], "O71": [3.4, 7.78, 6.38], "O72": [4.97, 5.11, 1.92], "O78": [5.99, 6.84, 5.73], "O79": [4.94, 4.01, 7.53], "O81": [7.53, 6.96, 3.0], "O84": [10.43, 5.21, 8.5], "O85": [6.07, 9.7, 7.21], "O86": [6.24, 10.03, 4.37], "O87": [10.03, 2.15, 8.42], "O88": [10.78, 4.74, 3.03], "O92": [8.65, 4.93, 5.53], "O95": [6.46, 7.01, 8.31], "O96": [7.54, 8.0, 10.57], "O97": [6.43, 1.65, 5.03], "O100": [0.52, 8.84, 5.52], "O102": [0.69, 0.81, 5.45], "O103": [10.3, 6.27, 11.18], "N105": [0.54, 6.18, 5.51]}}, {"charge": "−1", "unpaired_electrons": 0, "lowest_of_the_charges_tried_at_fermi_levels": "above 1.99 eV", "formation_energy_in_hse06_ev": 6.82, "formation_energy_in_r2scan_ev": 6.12, "correction_included_in_hse06_ev": 0.1, "bonds_of_the_added_N": "In at 2.09, In at 2.13, In at 2.15, In at 2.18 Å", "unpaired_electrons_tried_in_either_method": [0], "starts": {"HSE06": 1, "r²SCAN": 9}, "largest_force_ev_per_angstrom": 0.015, "relaxed_positions_of_atoms_that_moved_over_0.15_angstrom": {"In1": [0.55, 9.1, 3.51], "In7": [0.68, 6.39, 1.54], "In9": [8.45, 1.08, 9.3], "In14": [5.76, 6.13, 3.62], "In15": [4.14, 3.55, 5.51], "In17": [5.6, 0.88, 3.37], "In19": [10.02, 6.22, 4.41], "In21": [2.73, 0.62, 5.13], "In22": [7.57, 0.3, 6.2], "In24": [8.66, 7.28, 1.22], "In25": [5.01, 8.83, 5.54], "In29": [7.49, 8.99, 8.69], "In32": [10.66, 7.38, 9.44], "In34": [4.67, 6.24, 7.37], "In35": [2.54, 6.6, 4.78], "In36": [7.61, 3.34, 4.54], "In37": [1.93, 9.09, 7.09], "In40": [10.26, 0.85, 4.17], "In42": [9.94, 9.25, 6.57], "O43": [4.3, 7.67, 3.77], "O44": [10.24, 7.52, 2.74], "O48": [3.08, 2.13, 6.58], "O51": [8.8, -0.51, 7.82], "O52": [3.62, 10.44, 6.16], "O54": [9.11, 1.2, 2.41], "O56": [5.78, 4.31, 4.59], "O58": [8.97, 10.34, 4.93], "O60": [1.24, 7.51, 8.34], "O61": [9.16, 7.82, 8.03], "O63": [8.84, 7.7, 5.41], "O64": [3.79, 1.92, 3.85], "O68": [9.08, 2.14, 5.52], "O71": [3.41, 7.77, 6.38], "O72": [5.01, 5.09, 1.94], "O78": [6.01, 6.85, 5.73], "O79": [4.97, 4.02, 7.55], "O81": [7.47, 7.01, 2.95], "O84": [10.43, 5.21, 8.5], "O85": [6.06, 9.67, 7.23], "O86": [6.27, 10.03, 4.39], "O87": [9.99, 2.12, 8.49], "O92": [8.71, 4.91, 5.54], "O93": [10.71, 9.16, 10.56], "O94": [0.49, 3.49, 6.59], "O95": [6.5, 6.97, 8.32], "O96": [7.54, 8.0, 10.57], "O97": [6.45, 1.66, 5.02], "O100": [0.54, 8.91, 5.53], "O102": [0.71, 0.77, 5.5], "O103": [10.31, 6.28, 11.19], "N105": [0.62, 5.97, 5.41]}}]}